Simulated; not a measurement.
{"formula": "HfO2", "space_group": "P2_1/c", "property": "relaxed structure and ground state", "method": {"name": "vdW-DF2", "program": "VASP 6.6.1", "in_general": "The crystal is relaxed with density functional theory in VASP, a plane-wave PAW code, using vdW-DF2, a nonlocal van der Waals functional, with spin. DFT starts from a learned potential's guess (PET-MAD or PET-OMat) where that lies near the starting structure, and from the starting structure too where the guess goes far. A few collinear magnetic orders are tried wherever a moment survives, and the relaxation keeps the starting symmetry unless such an order lowers it. All this is at 0 K, for perfectly ordered crystals, without zero-point energy, spin–orbit coupling or a Hubbard U. VASP gives the energies, forces and stresses, and our own optimiser moves the atoms and the cell, with the stress corrected for the finite cutoff."}, "structure": {"cell": {"a": 5.238, "b": 5.263, "c": 5.446, "beta": 99.3}, "sites": [["Hf", "4e", 0.2257, 0.0401, 0.2915], ["O", "4e", 0.0506, 0.7436, 0.5259], ["O", "4e", 0.434, 0.1766, 0.6471]], "relaxed_in": "vdW-DF2", "starting_structure": "a measured one from the Crystallography Open Database", "before_relaxation": {"space_group": "P2_1/c", "cell": {"a": 5.118, "b": 5.186, "c": 5.284, "beta": 99.35}, "sites": [["Hf", "4e", 0.2245, 0.0397, 0.292], ["O", "4e", 0.0513, 0.7419, 0.5199], ["O", "4e", 0.4258, 0.1684, 0.6533]]}}, "values": {"volume_Å3_per_atom": 12.35, "density_g_per_cm3": 9.44, "formation_energy_eV_per_atom": -3.828, "band_gap_eV": 3.98, "least_direct_gap_eV": 4.04, "magnetic_order": "none"}, "measured": ["Measured at an unlisted temperature: a = 5.118 Å, b = 5.186 Å, c = 5.284 Å and β = 99.35° (Journal of Solid State Chemistry 179, 512, 2006; COD 1528988). The relaxed volume is 7.1% larger. In the measured cell, the relaxed fractional coordinates put every atom within 0.08 Å of its measured place."], "notes_on_the_results": {"notes": ["Relaxed HfO₂: space group P2_1/c, 12 atoms in the primitive cell, 12.35 Å³ per atom, 9.44 g/cm³", "Neighbours: Hf has 7 O at 2.08 to 2.33 Å. O1 has 4 Hf at 2.18 to 2.33 Å. O2 has 3 Hf (1 at 2.08, 1 at 2.10 and 1 at 2.18 Å). The shortest Hf–Hf distance is 3.39 Å.", "Formation energy: −3.828 eV per atom, from hcp Hf (space group P6_3/mmc) and O₂ molecules.", "Magnetism: no moments survive from a start with parallel spins.", "Band gap (vdW-DF2): 3.98 eV, indirect, from Γ to the zone-boundary point k = (0.5, 0, 0). The least direct gap is 4.04 eV, at a point near k = (0.44, 0, 0.11). Here k is in the reciprocal axes of the conventional cell."]}, "run_times": {"this_calculation": ["VASP, vdW-DF2 single point, 2 runs (12 atoms): 77 s (36 k-points, spin-polarised, light settings) and 86 s (126 k-points) on 16 vCPUs.", "The learned potential PET-OMat, finite-difference Hessian to precondition DFT's relaxation (12 atoms): 10 s on 4 vCPUs (AMD EPYC).", "VASP, vdW-DF2 relaxation (12 atoms, 36 k-points, 6 steps): 3.7 min on 16 vCPUs (AMD EPYC).", "VASP, vdW-DF2 single point with band energies (12 atoms, 72 k-points, bands at 186 k-points): 2.6 min on 16 vCPUs (AMD EPYC).", "Together these used 2.4 vCPU-hours."]}}